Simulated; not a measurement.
{"material": "amorphous SiO₂/largely crystalline HfO₂ with an oxide layer of 75% Nb and 25% B", "family": "dipole layers between amorphous silica and largely crystalline hafnia", "design": {"dopant": "Nb", "codopant": "B", "share": 25}, "added_cations_1e14_per_cm2": {"B": 1.81, "Nb": 5.44}, "method": "Learned potentials made this structure. NEP89 quenched the two films, and PET-MAD relaxed them, and then, with every mass set to 25 u, melted the middle of the stack at 5000 K, held it at 3200 K for 4.5 ps, cooled it to 1400 K in 9 ps and then to 100 K, and relaxed it. r²SCAN at 500 eV (PAW, Γ point, dipole correction) then relaxed it for up to 12 steps, towards 0.12 eV/Å. Atoms tagged 0 stayed where the potentials put them, and those tagged 2 moved as one body. The undoped stacks' and crystalline oxides' values were calculated beforehand in the DFT code, with the same PAW files. A threshold shift is the vacuum step of a blank, which is the same stack with a layer of HfO₂, less this stack's.", "check_against_measurements": "This method missed its check: for six elements, differences between mean shifts were 0.32 V off, where 0.25 was allowed and predicting no change gives 0.44. That supports a large change's direction, and not its size. The other quantities are unchecked. No measured shift was compared for B. No measured shift was compared for Nb.", "limits": "There is no silicon channel, gate metal or fixed charge, and the layer was put at the interface by hand. The potentials have no explicit long-range electrostatics. PET-MAD's energies favour large dipoles more than r²SCAN's do, so it probably exaggerates differences between layers. The slab's free faces can set its gap. The melt's height is fixed by an assumed volume for each oxide, which the added thickness mostly repeats.", "note": "This is one small glass. Its step scatters from glass to glass by 0.6 to 1.2 V, depending on the layer, so only the mean of many is a prediction. A state's shares are as the DFT code divides it among the atoms, and another division would give other shares.", "zero_of_the_shifts": "The blank only adds HfO₂ to HfO₂, which should shift nothing, yet its vacuum step lies 0.26 ± 0.05 V from that of the stack with no layer, for an unknown cause. So the zero of these shifts is unsure by about that much, and those from the blank were mostly more negative than the measured ones. This layer's mean shift is negative from the blank and positive from the stack with no layer, so the calculation doesn't show which way it moves a threshold.", "threshold_shift_of_all_cells_V": {"mean": -0.247, "standard_error": 0.063, "cells": 122, "mean_from_the_stack_with_no_layer": 0.011}, "r2SCAN": {"vacuum_step_hafnia_less_silica_eV": -0.795, "slab_gap_eV": 2.872, "highest_filled_state_shares": {"Si": 0.0, "O": 0.95, "Hf": 0.05, "B": 0.0, "Nb": 0.0}, "lowest_empty_state_shares": {"Si": 0.01, "O": 0.34, "Hf": 0.01, "B": 0.0, "Nb": 0.64}, "threshold_shift_V": -0.577, "largest_force_left_eV_per_angstrom": 0.11, "dopants": {"B": {"effective_coordination_number": 2.95, "oxygen_bond_angstrom": 1.378, "share_of_its_oxygens_on_Si": 0.0, "share_of_its_oxygens_on_Hf": 0.83}, "Nb": {"effective_coordination_number": 4.86, "oxygen_bond_angstrom": 1.934, "share_of_its_oxygens_on_Si": 0.21, "share_of_its_oxygens_on_Hf": 0.54}}, "Si_O_Si_bridges": 45, "oxygens_on_one_Si": 6, "O_O_bonds": 0}, "structure_from_the_learned_potentials": {"cell_angstrom": [10.5, 10.5, 29.0], "elements": "Si Si Si O Si O Si O O O O Si Si Si Si O O Si O Si Si O O Si O Si O O Si O O Si O Si O Si Si O Si Si Si O O O O O O O O Si O O O O Si O O O O O O O O O O O O O O O O O O Hf Hf O O O O O O O O O Hf O O O O O O O O Hf O O O Hf O Hf O O Hf O Hf Hf Hf O O O Hf O O Hf Hf O O Hf O O Hf Hf O O O Hf Hf O O Hf Hf O Hf O O O O Hf Hf O O Hf O O O O O O O O O O B O O Nb O O Nb O O Nb O Nb O O Nb B Nb O", "tags": "10111100011101110101110110100110100001000111000001010100100100000101011121111211211122212221211122121122112222222211222211212111121121211212122111111111111111111111111111", "positions_angstrom": [[2.512, 6.155, 11.322], [4.583, 10.281, 5.938], [5.333, 5.324, 11.787], [1.204, 10.424, 15.05], [7.95, 8.831, 12.55], [8.294, 3.783, 9.895], [7.96, 3.932, 8.324], [3.571, 0.845, 5.18], [2.392, 4.998, 7.442], [1.752, 2.349, 12.76], [5.95, 7.023, 9.437], [7.212, 7.106, 10.453], [2.43, 1.911, 5.697], [4.455, 0.584, 11.104], [4.187, 3.12, 10.156], [3.506, 0.514, 9.765], [4.439, 0.126, 7.541], [1.475, 3.237, 11.416], [9.932, 1.533, 7.197], [8.944, 2.487, 10.625], [7.012, 1.037, 12.41], [3.964, 6.146, 12.1], [4.771, 2.489, 8.719], [0.319, 8.356, 11.834], [4.986, 4.477, 10.443], [3.667, 1.329, 8.343], [2.888, 6.396, 9.735], [2.744, 3.464, 5.269], [8.448, 7.494, 6.495], [3.644, 8.455, 14.384], [1.06, 9.646, 12.466], [3.612, 7.319, 6.225], [1.684, 4.815, 11.712], [7.721, 10.218, 5.757], [0.664, 5.128, 5.577], [2.115, 6.365, 8.274], [6.062, 6.389, 7.964], [7.535, 8.576, 10.986], [2.249, 4.91, 5.818], [8.604, 1.15, 8.05], [9.87, 1.815, 5.593], [2.539, 3.106, 10.131], [10.421, 8.384, 10.249], [8.592, 6.506, 9.839], [9.361, 3.34, 5.256], [0.924, 1.578, 5.128], [7.606, 2.42, 7.865], [9.434, 7.773, 7.773], [8.337, 8.736, 5.455], [9.892, 7.249, 9.203], [4.711, 6.505, 7.104], [4.425, 2.18, 11.472], [7.852, 10.403, 7.369], [6.052, 1.491, 13.676], [9.651, 4.77, 5.999], [9.295, 4.494, 7.572], [0.597, 6.254, 8.846], [6.132, 10.405, 5.412], [3.072, 6.178, 5.169], [7.957, 2.254, 11.896], [4.128, 8.732, 5.639], [7.008, 7.414, 7.189], [8.808, 6.131, 5.665], [6.715, 4.896, 7.953], [2.352, 7.602, 7.235], [8.102, 10.418, 12.832], [8.712, 0.802, 5.013], [1.551, 7.285, 11.975], [2.51, 1.845, 7.324], [8.946, 1.157, 9.645], [6.691, 6.175, 11.659], [10.474, 2.852, 10.969], [8.548, 1.677, 23.913], [3.169, 6.979, 19.762], [8.033, 10.211, 19.858], [4.328, 3.533, 18.432], [6.768, 3.486, 18.306], [8.518, 3.428, 21.959], [1.914, 1.455, 19.727], [7.251, 6.2, 17.888], [0.863, 8.663, 23.987], [4.329, 8.636, 20.351], [6.705, 8.341, 13.426], [10.19, 5.246, 16.695], [4.672, 5.165, 22.443], [8.552, 8.669, 23.923], [8.515, 10.416, 21.967], [8.308, 5.612, 14.996], [5.792, 3.419, 22.147], [3.302, 1.67, 23.925], [8.521, 6.927, 21.957], [4.419, 1.708, 20.32], [0.548, 6.922, 22.157], [2.886, 3.373, 19.833], [1.866, 8.865, 19.872], [4.474, 6.487, 18.249], [3.304, 8.66, 23.913], [7.262, 6.918, 23.539], [5.733, 6.209, 15.261], [9.928, 5.173, 22.444], [1.611, 6.974, 18.344], [6.534, 10.409, 18.274], [7.256, 3.423, 23.539], [3.269, 6.899, 21.965], [0.53, 5.304, 18.657], [3.186, 10.34, 19.935], [9.928, 8.668, 22.456], [3.262, 10.422, 21.968], [3.263, 3.41, 21.959], [3.302, 5.156, 23.919], [9.929, 1.671, 22.451], [0.861, 1.671, 23.981], [0.859, 5.171, 23.977], [7.26, 10.42, 23.547], [8.172, 6.899, 19.872], [9.659, 5.104, 20.171], [0.54, 3.421, 22.161], [2.013, 10.417, 23.556], [6.113, 8.666, 23.971], [0.541, 10.418, 22.173], [8.282, 3.367, 19.812], [5.755, 8.151, 15.15], [6.107, 5.17, 23.968], [4.247, 0.114, 18.273], [8.549, 5.177, 23.91], [8.633, 6.915, 16.535], [5.634, 1.812, 18.652], [2.816, 2.833, 15.518], [7.045, 5.166, 20.188], [2.011, 6.913, 23.55], [0.334, 8.724, 18.587], [5.119, 9.024, 16.798], [4.671, 1.67, 22.449], [1.382, 3.48, 18.398], [6.109, 1.676, 23.972], [9.757, 1.908, 20.271], [9.633, 8.631, 20.34], [4.68, 8.664, 22.446], [0.285, 1.624, 18.463], [5.787, 10.42, 22.162], [9.504, 10.424, 18.523], [2.012, 3.417, 23.548], [5.794, 6.915, 22.148], [2.002, 5.218, 20.105], [0.163, 1.969, 16.314], [3.796, 9.976, 12.063], [5.828, 4.357, 13.002], [7.09, 8.482, 19.923], [4.483, 5.194, 20.355], [7.796, 3.204, 15.406], [7.578, 8.367, 15.93], [9.438, 8.124, 12.693], [5.345, 9.902, 17.754], [1.288, 10.351, 17.478], [9.325, 3.139, 18.026], [1.434, 2.039, 14.699], [0.079, 8.666, 16.415], [5.38, 1.388, 16.498], [9.528, 3.598, 16.004], [0.105, 3.456, 14.442], [9.568, 7.091, 18.365], [6.64, 4.7, 14.681], [7.16, 1.633, 20.016], [4.757, 2.05, 15.008], [6.073, 0.386, 11.22], [3.33, 0.863, 14.231], [5.646, 5.118, 18.767], [0.815, 9.805, 16.269], [2.671, 9.714, 13.559], [5.199, 3.784, 15.523]]}, "structure_after_r2SCAN": {"cell_angstrom": [10.5, 10.5, 29.0], "elements": "Si Si Si O Si O Si O O O O Si Si Si Si O O Si O Si Si O O Si O Si O O Si O O Si O Si O Si Si O Si Si Si O O O O O O O O Si O O O O Si O O O O O O O O O O O O O O O O O O Hf Hf O O O O O O O O O Hf O O O O O O O O Hf O O O Hf O Hf O O Hf O Hf Hf Hf O O O Hf O O Hf Hf O O Hf O O Hf Hf O O O Hf Hf O O Hf Hf O Hf O O O O Hf Hf O O Hf O O O O O O O O O O B O O Nb O O Nb O O Nb O Nb O O Nb B Nb O", "tags": "10111100011101110101110110100110100001000111000001010100100100000101011121111211211122212221211122121122112222222211222211212111121121211212122111111111111111111111111111", "positions_angstrom": [[2.54, 6.153, 11.314], [4.583, 10.281, 5.938], [5.36, 5.296, 11.798], [1.317, 10.482, 14.979], [8.016, 8.881, 12.481], [8.313, 3.8, 9.883], [7.96, 3.932, 8.324], [3.571, 0.845, 5.18], [2.392, 4.998, 7.442], [1.828, 2.326, 12.67], [5.968, 7.008, 9.444], [7.23, 7.091, 10.46], [2.43, 1.911, 5.697], [4.515, 0.597, 11.074], [4.215, 3.131, 10.148], [3.519, 0.518, 9.764], [4.439, 0.126, 7.541], [1.51, 3.249, 11.366], [9.932, 1.533, 7.197], [8.983, 2.511, 10.601], [7.088, 1.065, 12.341], [3.989, 6.122, 12.092], [4.771, 2.489, 8.719], [0.382, 8.383, 11.81], [5.033, 4.477, 10.431], [3.667, 1.329, 8.343], [2.902, 6.4, 9.723], [2.744, 3.464, 5.269], [8.448, 7.494, 6.495], [3.754, 8.483, 14.371], [1.149, 9.663, 12.427], [3.612, 7.319, 6.225], [1.7, 4.82, 11.689], [7.721, 10.218, 5.757], [0.664, 5.128, 5.577], [2.115, 6.365, 8.274], [6.062, 6.389, 7.964], [7.57, 8.576, 10.936], [2.249, 4.91, 5.818], [8.604, 1.15, 8.05], [9.87, 1.815, 5.593], [2.574, 3.137, 10.091], [10.465, 8.393, 10.226], [8.614, 6.495, 9.85], [9.361, 3.34, 5.256], [0.924, 1.578, 5.128], [7.606, 2.42, 7.865], [9.434, 7.773, 7.773], [8.337, 8.736, 5.455], [9.902, 7.25, 9.204], [4.711, 6.505, 7.104], [4.445, 2.186, 11.46], [7.852, 10.403, 7.369], [6.158, 1.482, 13.626], [9.651, 4.77, 5.999], [9.295, 4.494, 7.572], [0.598, 6.247, 8.838], [6.132, 10.405, 5.412], [3.072, 6.178, 5.169], [8.012, 2.316, 11.883], [4.128, 8.732, 5.639], [7.008, 7.414, 7.189], [8.808, 6.131, 5.665], [6.715, 4.896, 7.953], [2.352, 7.602, 7.235], [8.224, 10.467, 12.693], [8.712, 0.802, 5.013], [1.586, 7.286, 11.964], [2.51, 1.845, 7.324], [8.957, 1.167, 9.64], [6.711, 6.174, 11.684], [10.516, 2.868, 10.912], [8.702, 1.733, 23.824], [3.335, 7.03, 19.667], [8.217, 10.283, 19.768], [4.502, 3.574, 18.342], [6.944, 3.527, 18.216], [8.671, 3.484, 21.87], [2.086, 1.504, 19.62], [7.433, 6.234, 17.796], [1.017, 8.719, 23.898], [4.486, 8.675, 20.264], [6.729, 8.488, 13.343], [10.44, 5.333, 16.578], [4.826, 5.221, 22.354], [8.705, 8.725, 23.834], [8.669, 10.472, 21.878], [8.523, 5.49, 15.016], [5.946, 3.474, 22.058], [3.456, 1.725, 23.836], [8.674, 6.983, 21.869], [4.582, 1.763, 20.226], [0.701, 6.977, 22.069], [3.062, 3.431, 19.745], [2.03, 8.928, 19.78], [4.642, 6.515, 18.146], [3.457, 8.716, 23.824], [7.415, 6.974, 23.451], [5.962, 6.213, 15.097], [10.081, 5.229, 22.356], [1.78, 7.025, 18.263], [6.766, 10.483, 18.151], [7.41, 3.479, 23.45], [3.422, 6.954, 21.876], [0.699, 5.35, 18.576], [3.354, 10.391, 19.858], [10.082, 8.724, 22.367], [3.416, 10.478, 21.88], [3.417, 3.465, 21.871], [3.455, 5.212, 23.83], [10.082, 1.726, 22.363], [1.015, 1.727, 23.893], [1.012, 5.227, 23.888], [7.413, 10.476, 23.458], [8.326, 6.96, 19.788], [9.811, 5.164, 20.088], [0.694, 3.476, 22.072], [2.166, 10.472, 23.468], [6.266, 8.722, 23.882], [0.695, 10.474, 22.084], [8.45, 3.433, 19.719], [5.91, 8.158, 15.105], [6.26, 5.225, 23.88], [4.473, 0.103, 18.231], [8.702, 5.233, 23.821], [8.835, 6.922, 16.455], [5.805, 1.856, 18.571], [2.982, 2.958, 15.336], [7.183, 5.228, 20.1], [2.165, 6.968, 23.461], [0.5, 8.776, 18.511], [5.362, 8.993, 16.786], [4.825, 1.726, 22.36], [1.579, 3.54, 18.31], [6.263, 1.732, 23.883], [9.919, 1.972, 20.166], [9.794, 8.693, 20.243], [4.833, 8.72, 22.358], [0.467, 1.699, 18.373], [5.941, 10.475, 22.074], [9.685, 10.495, 18.434], [2.166, 3.472, 23.459], [5.947, 6.971, 22.06], [2.16, 5.272, 20.02], [0.373, 2.081, 16.228], [3.911, 9.968, 12.04], [5.83, 4.286, 12.984], [7.259, 8.555, 19.825], [4.638, 5.234, 20.257], [7.982, 3.153, 15.303], [7.775, 8.328, 15.759], [9.489, 8.149, 12.655], [5.576, 9.92, 17.7], [1.447, 10.416, 17.387], [9.522, 3.266, 17.933], [1.57, 2.089, 14.617], [0.24, 8.71, 16.337], [5.436, 1.381, 16.4], [9.683, 3.707, 15.891], [0.238, 3.498, 14.321], [9.737, 7.14, 18.288], [6.798, 4.634, 14.613], [7.322, 1.692, 19.932], [4.858, 2.096, 14.925], [6.144, 0.446, 11.136], [3.448, 0.882, 14.18], [5.814, 5.16, 18.668], [0.961, 9.856, 16.196], [2.777, 9.719, 13.528], [5.448, 3.79, 15.574]]}, "run_times": ["melt and quench of 2 cells with the learned potential PET-MAD, 64 runs (170 atoms): 2,084 to 5,626 s each on 4 vCPUs (AMD EPYC, Intel Xeon).", "r²SCAN relaxation, 126 runs (170 atoms): 123 to 1,141 s each on 16 vCPUs (AMD EPYC, Intel Xeon).", "HSE06 single point, 4 runs (170 atoms): 560 to 1,243 s each on 16 vCPUs (Intel Xeon)."]}